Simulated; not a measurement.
{"formula": "MoNi6Zn", "space_group": "P4/mmm", "property": "orbital make-up of the electronic states", "method": {"name": "r²SCAN, with Löwdin's projections of the states", "program": "our DFT code", "known_error": "In our tests on 61 crystals, our DFT code and VASP agreed within 0.05 eV on a centre and 1 point on a share nine times in ten, but another choice of orbitals often changes a share by 10 to 60% of itself, and typically moves a centre by 0.1 eV, or by 0.3 for an early metal's d and 0.7 for a metal's p."}, "notes": ["Our DFT code projects the states on free atoms' orbitals, made orthogonal by Löwdin's method, and our own script averages over energy, so counts and shares are approximate.", "A shell's centre is the mean energy of the middle 80% of its filled states, over all its element's atoms, and its marks are the means around their 10% and 90% points. Its count includes its share of the bonds, so a formally empty shell has one too.", "In our tests against measurement (in arXiv:1505.05245 and arXiv:2007.11150), r²SCAN put the d states of Zn and Cd 1.6 to 3.2 eV too high.", "Energies are from the Fermi level, and states are counted down to −12 eV, or −17 for Mo 4d and Zn 3d. A shell may have gaps between its marks, so its centre is a mean and needn't be a level. Weight in a distant band can pull a mark far out, and the centre too.", "Densities of states are of both spins, and are converged to about 5%, except beside narrow peaks and in dips. Those at the Fermi level are averaged over about 0.1 eV, so beside a steep edge they take in its tail.", "The rest of the states lies in shells that aren't named, such as most elements' outer s, or in no orbital, as between the atoms. Most metals' empty p shells aren't projected on, so their neighbours' counts and shares take in part of that weight."], "structure": {"cell": {"a": 3.568, "c": 7.065}, "sites": [["Mo", "1a", 0, 0, 0], ["Ni", "1c", 0.5, 0.5, 0], ["Ni", "1d", 0.5, 0.5, 0.5], ["Ni", "4i", 0, 0.5, 0.2486], ["Zn", "1b", 0, 0, 0.5]], "relaxed_in": "r²SCAN", "starting_structure": "a calculated one from the Open Quantum Materials Database"}, "values": {"filled_shells": {"Mo 4d": {"electrons_per_atom": 5.4, "centre_eV": -3.88, "lower_mark_eV": -5.6, "upper_mark_eV": -1.4}, "Ni 3d": {"electrons_per_atom": 8.9, "centre_eV": -2.22, "lower_mark_eV": -4.2, "upper_mark_eV": -0.8}, "Zn 3d": {"electrons_per_atom": 10.0, "centre_eV": -7.44, "lower_mark_eV": -7.6, "upper_mark_eV": -6.7}}, "states_at_the_fermi_level_per_eV_per_atom": 0.25, "mean_states_per_eV_per_atom_in_ranges_from_the_fermi_level": {"−1.5 to 0 eV": 1.46, "−0.3 to 0 eV": 0.33, "0 to 0.3 eV": 0.62, "0 to 1.5 eV": 0.78}, "shares_at_the_fermi_level_percent": {"Ni 3d": 56, "Mo 4d": 30, "the rest": 13}, "states_at_the_fermi_level_per_eV_per_atom_of_its_element": {"Mo 4d": 0.61, "Ni 3d": 0.19, "Zn 3d": 0.002}}, "ground_state": {"method": "r²SCAN", "program": "our DFT code", "energy_above_hull_meV_per_atom": 0, "magnetic_order": "none"}, "notes_on_the_results": {"notes": ["Within 1.5 eV of the Fermi level the density of states, per eV and atom and averaged over about 0.1 eV, is highest (2.45) at −1.25 eV. Within 1.5 eV of the Fermi level it is lowest (0.23) at −0.05 eV."]}, "run_times": {"this_property": ["Our DFT code, r²SCAN single point with density of states (8 atoms, 500 k-points, 3,240-point k-mesh for the density of states): 48 s on 4 vCPUs (AMD EPYC)."]}}